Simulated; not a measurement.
{"formula": "C2H6O2", "space_group": "P2_12_12_1", "property": "orbital make-up of the electronic states", "method": {"name": "r²SCAN+rVV10, with Löwdin's projections of the states", "program": "our DFT code", "known_error": "In our tests on 61 crystals, our DFT code and VASP agreed within 0.05 eV on a centre and 1 point on a share nine times in ten, but another choice of orbitals often changes a share by 10 to 60% of itself, and typically moves a centre by 0.1 eV, or by 0.3 for an early metal's d and 0.7 for a metal's p."}, "notes": ["Our DFT code projects the states on free atoms' orbitals, made orthogonal by Löwdin's method, and our own script averages over energy, so counts and shares are approximate.", "A shell's centre is the mean energy of the middle 80% of its filled states, over all its element's atoms, and its marks are the means around their 10% and 90% points. Its count includes its share of the bonds, so a formally empty shell has one too.", "What a shell has below the lowest energy that is counted, as in the 2s bands of N, O and F, is left out, so its count can be short.", "Energies are from the valence-band top, and states are counted down to −12 eV. A shell may have gaps between its marks, so its centre is a mean and needn't be a level. Weight in a distant band can pull a mark far out, and the centre too.", "The shares of the highest filled and the lowest empty state are means over any states that are degenerate with them. Those within 0.3 eV can differ, since a flatter band nearby can outweigh that state.", "The rest of the states lies in shells that aren't named, such as most elements' outer s, or in no orbital, as between the atoms.", "The remaining notes are on the crystal's structure and ground state.", "In a crystal of molecules, the gap in r²SCAN+rVV10 was typically 35 to 45% narrower than by G₀W₀ in our tests."], "structure": {"cell": {"a": 4.803, "b": 6.724, "c": 9.124}, "sites": [["C", "4a", 0.0257, -0.0099, 0.3712], ["C", "4a", 0.1009, 0.9786, 0.5315], ["H", "4a", 0.0122, 0.8437, 0.5798], ["H", "4a", 0.0934, 0.6014, 0.8026], ["H", "4a", 0.1069, 0.8591, 0.3144], ["H", "4a", 0.122, 0.1219, 0.3224], ["H", "4a", 0.1612, 0.3726, 0.6228], ["H", "4a", 0.1717, 0.0289, 0.0421], ["O", "4a", 0.0054, 0.649, 0.894], ["O", "4a", 0.2318, 0.5056, 0.6502]], "relaxed_in": "r²SCAN+rVV10", "starting_structure": "a measured one from the Crystallography Open Database"}, "values": {"filled_shells": {"C 2p": {"electrons_per_atom": 2.7, "centre_eV": -4.7, "lower_mark_eV": -7.7, "upper_mark_eV": -1.3}, "H 1s": {"electrons_per_atom": 0.6, "centre_eV": -4.85, "lower_mark_eV": -9.2, "upper_mark_eV": -1.0}, "O 2p": {"electrons_per_atom": 4.7, "centre_eV": -3.26, "lower_mark_eV": -7.7, "upper_mark_eV": -0.3}}, "shares_within_0.3_eV_of_the_valence_band_top_percent": {"O 2p": 71, "C 2p": 16, "H 1s": 10, "the rest": 3}, "shares_within_0.3_eV_of_the_conduction_band_bottom_percent": {"H 1s": 44, "C 2p": 24, "O 2p": 1, "the rest": 30}, "shares_of_the_highest_filled_state_percent": {"O 2p": 74, "C 2p": 17, "H 1s": 7, "the rest": 3}, "shares_of_the_lowest_empty_state_percent": {"H 1s": 44, "C 2p": 25, "O 2p": 1, "the rest": 30}}, "ground_state": {"method": "r²SCAN+rVV10", "program": "our DFT code", "energy_above_hull_meV_per_atom": 157, "magnetic_order": "none"}, "notes_on_the_results": {"notes": ["The remaining notes are on the crystal's structure and ground state.", "Its volume ends 8% smaller than in the measured structure from which it began. The calculation leaves out thermal and zero-point expansion."]}, "run_times": {"this_property": ["Our DFT code, r²SCAN+rVV10 single point with density of states (40 atoms, 60 k-points, 648-point k-mesh for the density of states): 65 s on 16 vCPUs (Intel Xeon)."]}}